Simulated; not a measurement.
{"formula": "Cd2Nb2O7", "space_group": "Ima2", "property": "electric field gradients and quadrupole couplings", "method": {"name": "r²SCAN", "program": "dft", "known_error": "In our tests on 74 crystals, 83 quadrupole couplings of various elements lay typically 10% from the measured ones, and within 25% four times in five, though small ones can be far off."}, "notes": ["The gradients are for atoms at rest. Vzz is the tensor's principal value of largest size. A coupling is the size of eQVzz/h, for the isotope's tabulated quadrupole moment Q (Stone, IAEA, INDC(NDS)-0833, 2021). A site's number counts its element's sites in the structure's order.", "The remaining notes are on the crystal's structure and ground state.", "The gap in r²SCAN is typically 20 to 30% too narrow, by our tests."], "caution": "Some of these results are doubtful; see the notes after them.", "structure": {"cell": {"a": 7.332, "b": 10.405, "c": 7.381}, "sites": [["Cd", "4a", 0, 0, 0], ["Cd", "4b", 0.25, 0.2437, 0.2443], ["Nb", "4a", 0, 0, 0.4999], ["Nb", "4b", 0.25, 0.7437, 0.7538], ["O", "4b", 0.25, 0.0668, 0.4789], ["O", "4b", 0.25, 0.1256, 0.9878], ["O", "4b", 0.25, 0.6802, 0.4856], ["O", "8c", 0.0542, 0.6244, 0.7892], ["O", "8c", 0.0589, 0.6268, 0.1746]], "relaxed_in": "r²SCAN", "starting_structure": "a calculated one from the Materials Project"}, "values": {"sites": {"Cd1": {"Vzz_1e21_V_per_m2": -16.2, "asymmetry": 0.02}, "Cd2": {"Vzz_1e21_V_per_m2": -16.0, "asymmetry": 0.02}, "Nb1": {"Vzz_1e21_V_per_m2": -2.45, "asymmetry": 0.96, "Vzz_axis": "at 67° to its shortest bond (to O)", "isotope": "93Nb", "quadrupole_coupling_size_MHz": 19.0, "highest_NQR_line_MHz": 2.91}, "Nb2": {"Vzz_1e21_V_per_m2": 5.51, "asymmetry": 0.16, "Vzz_axis": "at 51° to its shortest bond (to O)", "isotope": "93Nb", "quadrupole_coupling_size_MHz": 42.6, "highest_NQR_line_MHz": 7.09}, "O1": {"Vzz_1e21_V_per_m2": -0.51, "asymmetry": 0.84, "isotope": "17O", "quadrupole_coupling_size_MHz": 0.315, "highest_NQR_line_MHz": 0.085}, "O2": {"Vzz_1e21_V_per_m2": 0.28, "asymmetry": 0.48, "isotope": "17O", "quadrupole_coupling_size_MHz": 0.172, "highest_NQR_line_MHz": 0.05}, "O3": {"Vzz_1e21_V_per_m2": 1.47, "asymmetry": 0.7, "isotope": "17O", "quadrupole_coupling_size_MHz": 0.91, "highest_NQR_line_MHz": 0.253}, "O4": {"Vzz_1e21_V_per_m2": 1.01, "asymmetry": 0.85, "isotope": "17O", "quadrupole_coupling_size_MHz": 0.628, "highest_NQR_line_MHz": 0.17}, "O5": {"Vzz_1e21_V_per_m2": 1.18, "asymmetry": 0.24, "isotope": "17O", "quadrupole_coupling_size_MHz": 0.73, "highest_NQR_line_MHz": 0.217}}}, "ground_state": {"method": "r²SCAN", "program": "dft", "energy_above_hull_meV_per_atom": 11, "magnetic_order": "none"}, "notes_on_the_results": {"notes": ["By Löwdin's projections, Nb1's d orbitals hold 3.03 electrons, and dxy + dx²−y² − (dxz + dyz)/2 − dz² is −0.01, with z along the axis of Vzz; Nb2's d orbitals hold 3.03 electrons, and dxy + dx²−y² − (dxz + dyz)/2 − dz² is +0.06, with z along the axis of Vzz. These counts move charge from anions to cations, so they compare only between sites with like neighbours, and to about 0.03 electron. A positive imbalance makes Vzz more positive, but uneven p orbitals, which aren't counted, often outweigh it.", "Where the asymmetry is near 1, Vzz's sign and axis say little."]}, "run_times": {"this_property": ["r²SCAN single point with electric field gradients (22 atoms, 5×5×5 k-mesh): 29 s on 4 vCPUs (AMD EPYC).", "r²SCAN single point (22 atoms, 5×5×5 k-mesh): 48 s on 4 vCPUs (AMD EPYC).", "Together these used 5.1 vCPU-minutes."]}}